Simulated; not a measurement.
{"material": "amorphous Y₀.₈Al₀.₂O₁.₅ on GaN", "family": "amorphous insulators on GaN and silicon carbide", "design": {"channel": "GaN", "host": "Y", "guest": "Al", "share": 0.2, "nitrogen": 0}, "what": "one periodic stack of amorphous Y₀.₈Al₀.₂O₁.₅ and GaN(0001), with two interfaces", "formula": "Al9Ga120Y35H18N120O75", "method": "Quenched from the melt with the learned potential PET-MAD, and partly relaxed in r²SCAN with the channel's inner planes held. The barriers use this stack's line-up, HSE06 edges for the channel, and dielectric-dependent PBE0 edges for the vibrating glass. The channel is two mirrored halves, whose backs are capped with hydrogen and face each other across a gap.", "check_against_measurements": {"summary": "Barriers for holes were compared with 18 photoemission values from three groups, mostly of simple oxides on GaN. A change of insulator within one group's values was 0.63 eV off, against 1.03 eV for predicting no change, but among the metal oxides alone it was hardly better than predicting no change. Barriers for electrons failed the same check (1.6 eV off, no better than no change), and oxynitrides, the interface's own dipole and the other properties are unchecked.", "properties": {"barrier for holes": {"bar": "missed, with an error in a change of 0.63 eV, where 0.5 was allowed and predicting no change gives 1.03", "least_change_taken_as_resolved": "0.65 eV"}}, "failed": {"barrier for electrons": "an error in a change of 1.63 eV, against a bar of 0.50 and 1.60 for predicting no change"}}, "known_limit": "Against 12 measured cases on GaN and SiC, ten of this method's conduction edges were within about 0.8 eV, as often high as low. MgO's was about 3 eV too low, and that of an oxide of Al and Ti 1.5 eV too high. So a change in the barrier for electrons between insulators was no better than predicting none.", "caveats": ["By our own rule, a cell is partly crystallised if its cations' strongest Bragg peak is over half a perfect crystal's. Glassy ones have 0.15 to 0.4 of it, and some lie between.", "The hybrid's gaps of these glasses can miss those of real films by about 2 eV either way. Silica's is 9.9 eV against a measured 8.9 (Afanas'ev and Stesmans, 2000), and MgO's barriers on GaN are 2.3 eV for holes and 0.1 for electrons, against a measured 1.2 and 2.8 (Supardan and colleagues, 2019)."], "quench_ps": 13.8, "partly_crystallised": false, "strongest_bragg_peak_of_the_cations": 0.291, "barriers_ev": {"electrons": 1.602, "holes": 1.339}, "r2scan_gap_at_one_k_point_ev": 2.42, "largest_force_left_ev_angstrom": 0.527, "structure_from_learned_potential": {"lattice_angstrom": [[9.567, 5.524, 0.0], [-9.567, 5.524, 0.0], [0.0, 0.0, 46.939]], "sites_fractional": [["Ga", 0.007, 0.5078, 0.5971], ["Ga", 0.176, 0.8366, 0.6009], ["Ga", 0.0043, 0.9965, 0.599], ["Ga", 0.1637, 0.3323, 0.5874], ["Ga", 0.3375, 0.6675, 0.5998], ["Ga", 0.3381, 0.1777, 0.5999], ["Ga", 0.5129, 0.505, 0.5971], ["Ga", 0.6746, 0.8402, 0.5987], ["Ga", 0.5044, 0.0025, 0.5989], ["Ga", 0.6738, 0.3346, 0.5985], ["Ga", 0.8366, 0.6679, 0.5991], ["Ga", 0.8415, 0.1683, 0.5964], ["N", 0.1764, 0.6727, 0.5845], ["N", 0.337, 0.0077, 0.586], ["N", 0.1678, 0.1659, 0.5839], ["N", 0.3371, 0.4995, 0.5852], ["N", 0.5027, 0.833, 0.5851], ["N", 0.5069, 0.3355, 0.5841], ["N", 0.6735, 0.6737, 0.5842], ["N", 0.8417, 0.0018, 0.5836], ["N", 0.6722, 0.167, 0.5845], ["N", 0.8375, 0.5028, 0.5841], ["N", 0.0069, 0.832, 0.5851], ["N", 0.0016, 0.3397, 0.5817], ["Ga", 0.1683, 0.6684, 0.543], ["Ga", 0.3334, 0.0004, 0.5437], ["Ga", 0.1667, 0.163, 0.5415], ["Ga", 0.3366, 0.5031, 0.5417], ["Ga", 0.5007, 0.8337, 0.5432], ["Ga", 0.5009, 0.3328, 0.5427], ["Ga", 0.6688, 0.6687, 0.5426], ["Ga", 0.8343, 0.9996, 0.5425], ["Ga", 0.6666, 0.1666, 0.5428], ["Ga", 0.8333, 0.5005, 0.5427], ["Ga", 0.001, 0.8323, 0.5434], ["Ga", 0.9974, 0.3341, 0.5405], ["N", 0.0, 0.5, 0.5288], ["N", 0.1667, 0.8333, 0.5288], ["N", 0.0, 0.0, 0.5288], ["N", 0.1667, 0.3333, 0.5288], ["N", 0.3333, 0.6667, 0.5288], ["N", 0.3333, 0.1667, 0.5288], ["N", 0.5, 0.5, 0.5288], ["N", 0.6667, 0.8333, 0.5288], ["N", 0.5, 0.0, 0.5288], ["N", 0.6667, 0.3333, 0.5288], ["N", 0.8333, 0.6667, 0.5288], ["N", 0.8333, 0.1667, 0.5288], ["Ga", 0.0, 0.5, 0.4871], ["Ga", 0.1667, 0.8333, 0.4871], ["Ga", 0.0, 0.0, 0.4871], ["Ga", 0.1667, 0.3333, 0.4871], ["Ga", 0.3333, 0.6667, 0.4871], ["Ga", 0.3333, 0.1667, 0.4871], ["Ga", 0.5, 0.5, 0.4871], ["Ga", 0.6667, 0.8333, 0.4871], ["Ga", 0.5, 0.0, 0.4871], ["Ga", 0.6667, 0.3333, 0.4871], ["Ga", 0.8333, 0.6667, 0.4871], ["Ga", 0.8333, 0.1667, 0.4871], ["N", 0.1667, 0.6667, 0.4734], ["N", 0.3333, 1.0, 0.4734], ["N", 0.1667, 0.1667, 0.4734], ["N", 0.3333, 0.5, 0.4734], ["N", 0.5, 0.8333, 0.4734], ["N", 0.5, 0.3333, 0.4734], ["N", 0.6667, 0.6667, 0.4734], ["N", 0.8333, 1.0, 0.4734], ["N", 0.6667, 0.1667, 0.4734], ["N", 0.8333, 0.5, 0.4734], ["N", 0.0, 0.8333, 0.4734], ["N", 1.0, 0.3333, 0.4734], ["Ga", 0.1667, 0.6667, 0.4317], ["Ga", 0.3333, 1.0, 0.4317], ["Ga", 0.1667, 0.1667, 0.4317], ["Ga", 0.3333, 0.5, 0.4317], ["Ga", 0.5, 0.8333, 0.4317], ["Ga", 0.5, 0.3333, 0.4317], ["Ga", 0.6667, 0.6667, 0.4317], ["Ga", 0.8333, 1.0, 0.4317], ["Ga", 0.6667, 0.1667, 0.4317], ["Ga", 0.8333, 0.5, 0.4317], ["Ga", 0.0, 0.8333, 0.4317], ["Ga", 1.0, 0.3333, 0.4317], ["N", 0.0, 0.5, 0.4181], ["N", 0.1667, 0.8333, 0.4181], ["N", 0.0, 0.0, 0.4181], ["N", 0.1667, 0.3333, 0.4181], ["N", 0.3333, 0.6667, 0.4181], ["N", 0.3333, 0.1667, 0.4181], ["N", 0.5, 0.5, 0.4181], ["N", 0.6667, 0.8333, 0.4181], ["N", 0.5, 0.0, 0.4181], ["N", 0.6667, 0.3333, 0.4181], ["N", 0.8333, 0.6667, 0.4181], ["N", 0.8333, 0.1667, 0.4181], ["Ga", 0.0, 0.5, 0.3764], ["Ga", 0.1667, 0.8333, 0.3764], ["Ga", 0.0, 0.0, 0.3764], ["Ga", 0.1667, 0.3333, 0.3764], ["Ga", 0.3333, 0.6667, 0.3764], ["Ga", 0.3333, 0.1667, 0.3764], ["Ga", 0.5, 0.5, 0.3764], ["Ga", 0.6667, 0.8333, 0.3764], ["Ga", 0.5, 0.0, 0.3764], ["Ga", 0.6667, 0.3333, 0.3764], ["Ga", 0.8333, 0.6667, 0.3764], ["Ga", 0.8333, 0.1667, 0.3764], ["N", 0.1667, 0.6667, 0.3628], ["N", 0.3333, 1.0, 0.3628], ["N", 0.1667, 0.1667, 0.3628], ["N", 0.3333, 0.5, 0.3628], ["N", 0.5, 0.8333, 0.3628], ["N", 0.5, 0.3333, 0.3628], ["N", 0.6667, 0.6667, 0.3628], ["N", 0.8333, 1.0, 0.3628], ["N", 0.6667, 0.1667, 0.3628], ["N", 0.8333, 0.5, 0.3628], ["N", 0.0, 0.8333, 0.3628], ["N", 1.0, 0.3333, 0.3628], ["H", 0.3333, 1.0, 0.3411], ["H", 0.1667, 0.1667, 0.3411], ["H", 0.3333, 0.5, 0.3411], ["H", 0.5, 0.8333, 0.3411], ["H", 0.6667, 0.6667, 0.3411], ["H", 0.6667, 0.1667, 0.3411], ["H", 0.8333, 0.5, 0.3411], ["H", 0.0, 0.8333, 0.3411], ["H", 1.0, 0.3333, 0.3411], ["Ga", 0.9984, 0.5002, 0.9985], ["Ga", 0.1692, 0.8375, 0.9996], ["Ga", 0.0006, 0.9978, 0.9979], ["Ga", 0.1646, 0.3342, 0.0014], ["Ga", 0.3334, 0.6664, 0.9998], ["Ga", 0.3359, 0.1683, 0.0079], ["Ga", 0.4985, 0.5011, 0.9993], ["Ga", 0.6727, 0.8354, 0.9997], ["Ga", 0.5034, 0.9984, 0.9983], ["Ga", 0.6638, 0.3352, 0.0006], ["Ga", 0.836, 0.6671, 0.9969], ["Ga", 0.8324, 0.1655, 0.0016], ["N", 0.1657, 0.6672, 0.0126], ["N", 0.3389, 0.0021, 0.0143], ["N", 0.1663, 0.1668, 0.0133], ["N", 0.3321, 0.4999, 0.014], ["N", 0.5019, 0.8323, 0.013], ["N", 0.4979, 0.338, 0.0154], ["N", 0.6681, 0.6642, 0.0128], ["N", 0.8385, 0.0021, 0.0142], ["N", 0.6652, 0.1665, 0.0135], ["N", 0.8338, 0.5009, 0.0128], ["N", 0.0004, 0.8331, 0.0129], ["N", 0.9993, 0.3355, 0.0142], ["Ga", 0.1662, 0.6661, 0.0547], ["Ga", 0.3343, 0.9982, 0.0561], ["Ga", 0.1643, 0.1662, 0.0559], ["Ga", 0.3339, 0.5005, 0.0553], ["Ga", 0.5007, 0.8332, 0.0548], ["Ga", 0.5015, 0.336, 0.0567], ["Ga", 0.6676, 0.6664, 0.0545], ["Ga", 0.8341, 0.9999, 0.0553], ["Ga", 0.6661, 0.1663, 0.0551], ["Ga", 0.8342, 0.5011, 0.0546], ["Ga", 0.9993, 0.8329, 0.0545], ["Ga", 0.9996, 0.3342, 0.0555], ["N", 0.0, 0.5, 0.069], ["N", 0.1667, 0.8333, 0.069], ["N", 0.0, 0.0, 0.069], ["N", 0.1667, 0.3333, 0.069], ["N", 0.3333, 0.6667, 0.069], ["N", 0.3333, 0.1667, 0.069], ["N", 0.5, 0.5, 0.069], ["N", 0.6667, 0.8333, 0.069], ["N", 0.5, 0.0, 0.069], ["N", 0.6667, 0.3333, 0.069], ["N", 0.8333, 0.6667, 0.069], ["N", 0.8333, 0.1667, 0.069], ["Ga", 0.0, 0.5, 0.1107], ["Ga", 0.1667, 0.8333, 0.1107], ["Ga", 0.0, 0.0, 0.1107], ["Ga", 0.1667, 0.3333, 0.1107], ["Ga", 0.3333, 0.6667, 0.1107], ["Ga", 0.3333, 0.1667, 0.1107], ["Ga", 0.5, 0.5, 0.1107], ["Ga", 0.6667, 0.8333, 0.1107], ["Ga", 0.5, 0.0, 0.1107], ["Ga", 0.6667, 0.3333, 0.1107], ["Ga", 0.8333, 0.6667, 0.1107], ["Ga", 0.8333, 0.1667, 0.1107], ["N", 0.1667, 0.6667, 0.1243], ["N", 0.3333, 1.0, 0.1243], ["N", 0.1667, 0.1667, 0.1243], ["N", 0.3333, 0.5, 0.1243], ["N", 0.5, 0.8333, 0.1243], ["N", 0.5, 0.3333, 0.1243], ["N", 0.6667, 0.6667, 0.1243], ["N", 0.8333, 1.0, 0.1243], ["N", 0.6667, 0.1667, 0.1243], ["N", 0.8333, 0.5, 0.1243], ["N", 0.0, 0.8333, 0.1243], ["N", 1.0, 0.3333, 0.1243], ["Ga", 0.1667, 0.6667, 0.166], ["Ga", 0.3333, 1.0, 0.166], ["Ga", 0.1667, 0.1667, 0.166], ["Ga", 0.3333, 0.5, 0.166], ["Ga", 0.5, 0.8333, 0.166], ["Ga", 0.5, 0.3333, 0.166], ["Ga", 0.6667, 0.6667, 0.166], ["Ga", 0.8333, 1.0, 0.166], ["Ga", 0.6667, 0.1667, 0.166], ["Ga", 0.8333, 0.5, 0.166], ["Ga", 0.0, 0.8333, 0.166], ["Ga", 1.0, 0.3333, 0.166], ["N", 0.0, 0.5, 0.1796], ["N", 0.1667, 0.8333, 0.1796], ["N", 0.0, 0.0, 0.1796], ["N", 0.1667, 0.3333, 0.1796], ["N", 0.3333, 0.6667, 0.1796], ["N", 0.3333, 0.1667, 0.1796], ["N", 0.5, 0.5, 0.1796], ["N", 0.6667, 0.8333, 0.1796], ["N", 0.5, 0.0, 0.1796], ["N", 0.6667, 0.3333, 0.1796], ["N", 0.8333, 0.6667, 0.1796], ["N", 0.8333, 0.1667, 0.1796], ["Ga", 0.0, 0.5, 0.2213], ["Ga", 0.1667, 0.8333, 0.2213], ["Ga", 0.0, 0.0, 0.2213], ["Ga", 0.1667, 0.3333, 0.2213], ["Ga", 0.3333, 0.6667, 0.2213], ["Ga", 0.3333, 0.1667, 0.2213], ["Ga", 0.5, 0.5, 0.2213], ["Ga", 0.6667, 0.8333, 0.2213], ["Ga", 0.5, 0.0, 0.2213], ["Ga", 0.6667, 0.3333, 0.2213], ["Ga", 0.8333, 0.6667, 0.2213], ["Ga", 0.8333, 0.1667, 0.2213], ["N", 0.1667, 0.6667, 0.235], ["N", 0.3333, 1.0, 0.235], ["N", 0.1667, 0.1667, 0.235], ["N", 0.3333, 0.5, 0.235], ["N", 0.5, 0.8333, 0.235], ["N", 0.5, 0.3333, 0.235], ["N", 0.6667, 0.6667, 0.235], ["N", 0.8333, 1.0, 0.235], ["N", 0.6667, 0.1667, 0.235], ["N", 0.8333, 0.5, 0.235], ["N", 0.0, 0.8333, 0.235], ["N", 1.0, 0.3333, 0.235], ["H", 0.3333, 1.0, 0.2567], ["H", 0.1667, 0.1667, 0.2567], ["H", 0.3333, 0.5, 0.2567], ["H", 0.5, 0.8333, 0.2567], ["H", 0.6667, 0.6667, 0.2567], ["H", 0.6667, 0.1667, 0.2567], ["H", 0.8333, 0.5, 0.2567], ["H", 0.0, 0.8333, 0.2567], ["H", 1.0, 0.3333, 0.2567], ["O", 0.2038, 0.8706, 0.962], ["Y", 0.0036, 0.8038, 0.6638], ["Y", 0.1485, 0.2826, 0.8876], ["Y", 0.1956, 0.6564, 0.865], ["Y", 0.1707, 0.6275, 0.6698], ["O", 0.3699, 0.6863, 0.6999], ["O", 0.5647, 0.2684, 0.692], ["O", 0.7106, 0.387, 0.8536], ["Y", 0.4092, 0.1493, 0.8631], ["O", 0.3167, 0.1439, 0.7628], ["O", 0.0131, 0.9826, 0.638], ["Y", 0.5544, 0.0209, 0.8104], ["O", 0.1861, 0.6819, 0.8172], ["O", 0.0266, 0.012, 0.9592], ["Y", 0.1631, 0.8719, 0.8043], ["Al", 0.6626, 0.4312, 0.8852], ["Y", 0.8762, 0.5717, 0.833], ["O", 0.8804, 0.5302, 0.6877], ["O", 0.8641, 0.3391, 0.7395], ["Y", 0.9283, 0.5775, 0.9217], ["O", 0.0757, 0.3411, 0.7925], ["O", 0.8409, 0.6627, 0.9576], ["O", 0.7176, 0.3299, 0.9067], ["O", 0.6083, 0.3278, 0.9645], ["O", 0.5983, 0.2288, 0.8], ["Y", 0.1057, 0.9743, 0.7308], ["O", 0.9305, 0.9108, 0.6967], ["O", 0.0414, 0.0468, 0.8989], ["O", 0.7631, 0.1033, 0.793], ["O", 0.3309, 0.2153, 0.6386], ["O", 0.1271, 0.764, 0.9099], ["Y", 0.6721, 0.5618, 0.7733], ["O", 0.9791, 0.2021, 0.8531], ["Y", 0.869, 0.0002, 0.7803], ["O", 0.6218, 0.0736, 0.857], ["O", 0.5786, 0.3559, 0.7521], ["O", 0.4427, 0.459, 0.6903], ["O", 0.0187, 0.8006, 0.8411], ["Y", 0.3305, 0.8142, 0.9333], ["O", 0.8604, 0.5457, 0.7838], ["Y", 0.8674, 0.021, 0.9328], ["O", 0.4742, 0.511, 0.9599], ["Y", 0.4021, 0.089, 0.6656], ["Al", 0.6708, 0.7401, 0.8251], ["Al", 0.7754, 0.8102, 0.7173], ["O", 0.0286, 0.1144, 0.7479], ["O", 0.1858, 0.8285, 0.6408], ["O", 0.8497, 0.1759, 0.9625], ["O", 0.263, 0.3624, 0.7409], ["Y", 0.598, 0.8724, 0.8728], ["O", 0.7127, 0.8477, 0.9622], ["O", 0.4873, 0.3704, 0.8786], ["Y", 0.0057, 0.9955, 0.8501], ["Y", 0.1446, 0.9601, 0.9265], ["O", 0.9242, 0.3927, 0.8282], ["O", 0.8279, 0.6606, 0.6384], ["O", 0.9605, 0.2573, 0.9126], ["Y", 0.8714, 0.0282, 0.6619], ["O", 0.5161, 0.5085, 0.6359], ["O", 0.3876, 0.7916, 0.8897], ["O", 0.245, 0.2006, 0.8528], ["O", 0.3728, 0.4513, 0.7994], ["Y", 0.4016, 0.2939, 0.7218], ["Y", 0.5145, 0.8381, 0.6638], ["Al", 0.3162, 0.4943, 0.9461], ["Y", 0.6573, 0.1619, 0.7175], ["O", 0.7113, 0.8523, 0.9067], ["O", 0.3419, 0.6457, 0.6399], ["O", 0.4331, 0.7874, 0.7706], ["O", 0.0586, 0.0234, 0.8029], ["O", 0.0271, 0.5098, 0.6356], ["O", 0.4968, 0.9958, 0.6378], ["Y", 0.8247, 0.2827, 0.8702], ["Y", 0.3294, 0.8351, 0.7314], ["O", 0.7557, 0.5949, 0.9009], ["O", 0.1213, 0.4071, 0.6812], ["O", 0.9841, 0.5177, 0.8794], ["O", 0.898, 0.1949, 0.6336], ["O", 0.1453, 0.5651, 0.7453], ["Y", 0.4173, 0.4654, 0.8438], ["Y", 0.9654, 0.6008, 0.734], ["O", 0.5078, 0.0567, 0.7537], ["O", 0.4769, 0.9709, 0.696], ["O", 0.3557, 0.0058, 0.8259], ["O", 0.723, 0.9077, 0.7401], ["Al", 0.5798, 0.7809, 0.7599], ["O", 0.9864, 0.4765, 0.9582], ["Y", 0.3105, 0.4054, 0.6533], ["O", 0.8197, 0.1594, 0.6908], ["Al", 0.4779, 0.6153, 0.7078], ["O", 0.7839, 0.8986, 0.8408], ["O", 0.157, 0.3529, 0.9614], ["O", 0.6898, 0.3391, 0.6377], ["Al", 0.4918, 0.192, 0.77], ["O", 0.6804, 0.7775, 0.7885], ["Y", 0.2549, 0.5766, 0.7855], ["Y", 0.6656, 0.4859, 0.6651], ["O", 0.5046, 0.9885, 0.9589], ["O", 0.8307, 0.7134, 0.739], ["O", 0.264, 0.0936, 0.7006], ["Y", 0.2107, 0.2439, 0.7821], ["O", 0.6926, 0.8813, 0.6373], ["O", 0.1335, 0.7677, 0.7012], ["O", 0.1494, 0.8328, 0.7572], ["O", 0.64, 0.7399, 0.6915], ["Al", 0.9913, 0.3265, 0.9474], ["Y", 0.8279, 0.3241, 0.7854], ["Y", 0.6678, 0.668, 0.935], ["O", 0.3244, 0.6491, 0.96], ["Al", 0.0536, 0.3454, 0.8297], ["O", 0.5324, 0.6212, 0.7432], ["Y", 0.8696, 0.34, 0.6611], ["Y", 0.0651, 0.3356, 0.7263], ["O", 0.6785, 0.5867, 0.8229], ["Y", 0.5621, 0.1784, 0.9349], ["O", 0.5119, 0.6962, 0.8423], ["O", 0.2071, 0.4589, 0.8499], ["O", 0.294, 0.4704, 0.9101], ["O", 0.3646, 0.0754, 0.9092]]}, "structure_after_r2scan": {"lattice_angstrom": [[9.567, 5.524, 0.0], [-9.567, 5.524, 0.0], [0.0, 0.0, 46.939]], "sites_fractional": [["Ga", 0.0027, 0.5053, 0.5978], ["Ga", 0.1722, 0.8356, 0.6012], ["Ga", 0.0002, 0.9941, 0.5996], ["Ga", 0.1606, 0.3302, 0.5875], ["Ga", 0.3344, 0.6658, 0.6002], ["Ga", 0.3354, 0.1748, 0.5993], ["Ga", 0.5097, 0.5026, 0.597], ["Ga", 0.6699, 0.8383, 0.5991], ["Ga", 0.5008, 0.0008, 0.5996], ["Ga", 0.6714, 0.3325, 0.5988], ["Ga", 0.8328, 0.6648, 0.5999], ["Ga", 0.8402, 0.1665, 0.5974], ["N", 0.1727, 0.6708, 0.5851], ["N", 0.3342, 0.0054, 0.5859], ["N", 0.1643, 0.1635, 0.5839], ["N", 0.3344, 0.498, 0.5851], ["N", 0.4991, 0.8318, 0.5852], ["N", 0.5048, 0.3336, 0.5841], ["N", 0.6708, 0.6723, 0.5845], ["N", 0.8382, 0.9996, 0.5839], ["N", 0.6702, 0.1645, 0.585], ["N", 0.8345, 0.501, 0.5842], ["N", 0.0031, 0.8297, 0.5854], ["N", 0.9988, 0.338, 0.5821], ["Ga", 0.1679, 0.6683, 0.5434], ["Ga", 0.3331, 0.0, 0.5438], ["Ga", 0.1662, 0.1626, 0.5417], ["Ga", 0.3363, 0.503, 0.5419], ["Ga", 0.5002, 0.8337, 0.5434], ["Ga", 0.501, 0.3327, 0.5428], ["Ga", 0.6688, 0.6688, 0.5429], ["Ga", 0.834, 0.9994, 0.5428], ["Ga", 0.6664, 0.1661, 0.5432], ["Ga", 0.833, 0.5005, 0.543], ["Ga", 0.0005, 0.8319, 0.5437], ["Ga", 0.9968, 0.3341, 0.5408], ["N", 0.0, 0.5, 0.5288], ["N", 0.1667, 0.8333, 0.5288], ["N", 0.0, 0.0, 0.5288], ["N", 0.1667, 0.3333, 0.5288], ["N", 0.3333, 0.6667, 0.5288], ["N", 0.3333, 0.1667, 0.5288], ["N", 0.5, 0.5, 0.5288], ["N", 0.6667, 0.8333, 0.5288], ["N", 0.5, 0.0, 0.5288], ["N", 0.6667, 0.3333, 0.5288], ["N", 0.8333, 0.6667, 0.5288], ["N", 0.8333, 0.1667, 0.5288], ["Ga", 0.0, 0.5, 0.4871], ["Ga", 0.1667, 0.8333, 0.4871], ["Ga", 0.0, 0.0, 0.4871], ["Ga", 0.1667, 0.3333, 0.4871], ["Ga", 0.3333, 0.6667, 0.4871], ["Ga", 0.3333, 0.1667, 0.4871], ["Ga", 0.5, 0.5, 0.4871], ["Ga", 0.6667, 0.8333, 0.4871], ["Ga", 0.5, 0.0, 0.4871], ["Ga", 0.6667, 0.3333, 0.4871], ["Ga", 0.8333, 0.6667, 0.4871], ["Ga", 0.8333, 0.1667, 0.4871], ["N", 0.1667, 0.6667, 0.4734], ["N", 0.3333, 1.0, 0.4734], ["N", 0.1667, 0.1667, 0.4734], ["N", 0.3333, 0.5, 0.4734], ["N", 0.5, 0.8333, 0.4734], ["N", 0.5, 0.3333, 0.4734], ["N", 0.6667, 0.6667, 0.4734], ["N", 0.8333, 1.0, 0.4734], ["N", 0.6667, 0.1667, 0.4734], ["N", 0.8333, 0.5, 0.4734], ["N", 0.0, 0.8333, 0.4734], ["N", 1.0, 0.3333, 0.4734], ["Ga", 0.1667, 0.6667, 0.4317], ["Ga", 0.3333, 1.0, 0.4317], ["Ga", 0.1667, 0.1667, 0.4317], ["Ga", 0.3333, 0.5, 0.4317], ["Ga", 0.5, 0.8333, 0.4317], ["Ga", 0.5, 0.3333, 0.4317], ["Ga", 0.6667, 0.6667, 0.4317], ["Ga", 0.8333, 1.0, 0.4317], ["Ga", 0.6667, 0.1667, 0.4317], ["Ga", 0.8333, 0.5, 0.4317], ["Ga", 0.0, 0.8333, 0.4317], ["Ga", 1.0, 0.3333, 0.4317], ["N", 0.0, 0.5, 0.4181], ["N", 0.1667, 0.8333, 0.4181], ["N", 0.0, 0.0, 0.4181], ["N", 0.1667, 0.3333, 0.4181], ["N", 0.3333, 0.6667, 0.4181], ["N", 0.3333, 0.1667, 0.4181], ["N", 0.5, 0.5, 0.4181], ["N", 0.6667, 0.8333, 0.4181], ["N", 0.5, 0.0, 0.4181], ["N", 0.6667, 0.3333, 0.4181], ["N", 0.8333, 0.6667, 0.4181], ["N", 0.8333, 0.1667, 0.4181], ["Ga", 0.0, 0.5, 0.3764], ["Ga", 0.1667, 0.8333, 0.3764], ["Ga", 0.0, 0.0, 0.3764], ["Ga", 0.1667, 0.3333, 0.3764], ["Ga", 0.3333, 0.6667, 0.3764], ["Ga", 0.3333, 0.1667, 0.3764], ["Ga", 0.5, 0.5, 0.3764], ["Ga", 0.6667, 0.8333, 0.3764], ["Ga", 0.5, 0.0, 0.3764], ["Ga", 0.6667, 0.3333, 0.3764], ["Ga", 0.8333, 0.6667, 0.3764], ["Ga", 0.8333, 0.1667, 0.3764], ["N", 0.1667, 0.6667, 0.3628], ["N", 0.3333, 1.0, 0.3628], ["N", 0.1667, 0.1667, 0.3628], ["N", 0.3333, 0.5, 0.3628], ["N", 0.5, 0.8333, 0.3628], ["N", 0.5, 0.3333, 0.3628], ["N", 0.6667, 0.6667, 0.3628], ["N", 0.8333, 1.0, 0.3628], ["N", 0.6667, 0.1667, 0.3628], ["N", 0.8333, 0.5, 0.3628], ["N", 0.0, 0.8333, 0.3628], ["N", 1.0, 0.3333, 0.3628], ["H", 0.3333, 1.0, 0.3411], ["H", 0.1667, 0.1667, 0.3411], ["H", 0.3333, 0.5, 0.3411], ["H", 0.5, 0.8333, 0.3411], ["H", 0.6667, 0.6667, 0.3411], ["H", 0.6667, 0.1667, 0.3411], ["H", 0.8333, 0.5, 0.3411], ["H", 0.0, 0.8333, 0.3411], ["H", 1.0, 0.3333, 0.3411], ["Ga", 0.9955, 0.4993, 0.9979], ["Ga", 0.1662, 0.8367, 0.9993], ["Ga", 0.0031, 0.9992, 0.9971], ["Ga", 0.1633, 0.332, 0.0013], ["Ga", 0.3307, 0.6663, 0.9995], ["Ga", 0.3516, 0.1764, 0.0026], ["Ga", 0.4959, 0.5041, 0.9999], ["Ga", 0.6723, 0.8369, 0.9993], ["Ga", 0.5, 0.9956, 0.9975], ["Ga", 0.6508, 0.3268, 0.0007], ["Ga", 0.8308, 0.6654, 0.9961], ["Ga", 0.8313, 0.1651, 0.0014], ["N", 0.1628, 0.6661, 0.0125], ["N", 0.3371, 0.002, 0.0133], ["N", 0.1732, 0.1673, 0.0117], ["N", 0.3287, 0.5002, 0.0139], ["N", 0.5004, 0.831, 0.0128], ["N", 0.5, 0.3468, 0.017], ["N", 0.6669, 0.6665, 0.0127], ["N", 0.8397, 0.0029, 0.0138], ["N", 0.6633, 0.1638, 0.0133], ["N", 0.8269, 0.4959, 0.0113], ["N", 0.9962, 0.8309, 0.0123], ["N", 0.9982, 0.3352, 0.0138], ["Ga", 0.1659, 0.6661, 0.0545], ["Ga", 0.3342, 0.9996, 0.0551], ["Ga", 0.1669, 0.1661, 0.0547], ["Ga", 0.3335, 0.5005, 0.0553], ["Ga", 0.5004, 0.8332, 0.0546], ["Ga", 0.5001, 0.3357, 0.0571], ["Ga", 0.6673, 0.6665, 0.0544], ["Ga", 0.8344, 1.0, 0.055], ["Ga", 0.6657, 0.1657, 0.0549], ["Ga", 0.8326, 0.5001, 0.054], ["Ga", 0.9986, 0.8326, 0.0542], ["Ga", 0.9995, 0.3342, 0.0553], ["N", 0.0, 0.5, 0.069], ["N", 0.1667, 0.8333, 0.069], ["N", 0.0, 0.0, 0.069], ["N", 0.1667, 0.3333, 0.069], ["N", 0.3333, 0.6667, 0.069], ["N", 0.3333, 0.1667, 0.069], ["N", 0.5, 0.5, 0.069], ["N", 0.6667, 0.8333, 0.069], ["N", 0.5, 0.0, 0.069], ["N", 0.6667, 0.3333, 0.069], ["N", 0.8333, 0.6667, 0.069], ["N", 0.8333, 0.1667, 0.069], ["Ga", 0.0, 0.5, 0.1107], ["Ga", 0.1667, 0.8333, 0.1107], ["Ga", 0.0, 0.0, 0.1107], ["Ga", 0.1667, 0.3333, 0.1107], ["Ga", 0.3333, 0.6667, 0.1107], ["Ga", 0.3333, 0.1667, 0.1107], ["Ga", 0.5, 0.5, 0.1107], ["Ga", 0.6667, 0.8333, 0.1107], ["Ga", 0.5, 0.0, 0.1107], ["Ga", 0.6667, 0.3333, 0.1107], ["Ga", 0.8333, 0.6667, 0.1107], ["Ga", 0.8333, 0.1667, 0.1107], ["N", 0.1667, 0.6667, 0.1243], ["N", 0.3333, 1.0, 0.1243], ["N", 0.1667, 0.1667, 0.1243], ["N", 0.3333, 0.5, 0.1243], ["N", 0.5, 0.8333, 0.1243], ["N", 0.5, 0.3333, 0.1243], ["N", 0.6667, 0.6667, 0.1243], ["N", 0.8333, 1.0, 0.1243], ["N", 0.6667, 0.1667, 0.1243], ["N", 0.8333, 0.5, 0.1243], ["N", 0.0, 0.8333, 0.1243], ["N", 1.0, 0.3333, 0.1243], ["Ga", 0.1667, 0.6667, 0.166], ["Ga", 0.3333, 1.0, 0.166], ["Ga", 0.1667, 0.1667, 0.166], ["Ga", 0.3333, 0.5, 0.166], ["Ga", 0.5, 0.8333, 0.166], ["Ga", 0.5, 0.3333, 0.166], ["Ga", 0.6667, 0.6667, 0.166], ["Ga", 0.8333, 1.0, 0.166], ["Ga", 0.6667, 0.1667, 0.166], ["Ga", 0.8333, 0.5, 0.166], ["Ga", 0.0, 0.8333, 0.166], ["Ga", 1.0, 0.3333, 0.166], ["N", 0.0, 0.5, 0.1796], ["N", 0.1667, 0.8333, 0.1796], ["N", 0.0, 0.0, 0.1796], ["N", 0.1667, 0.3333, 0.1796], ["N", 0.3333, 0.6667, 0.1796], ["N", 0.3333, 0.1667, 0.1796], ["N", 0.5, 0.5, 0.1796], ["N", 0.6667, 0.8333, 0.1796], ["N", 0.5, 0.0, 0.1796], ["N", 0.6667, 0.3333, 0.1796], ["N", 0.8333, 0.6667, 0.1796], ["N", 0.8333, 0.1667, 0.1796], ["Ga", 0.0, 0.5, 0.2213], ["Ga", 0.1667, 0.8333, 0.2213], ["Ga", 0.0, 0.0, 0.2213], ["Ga", 0.1667, 0.3333, 0.2213], ["Ga", 0.3333, 0.6667, 0.2213], ["Ga", 0.3333, 0.1667, 0.2213], ["Ga", 0.5, 0.5, 0.2213], ["Ga", 0.6667, 0.8333, 0.2213], ["Ga", 0.5, 0.0, 0.2213], ["Ga", 0.6667, 0.3333, 0.2213], ["Ga", 0.8333, 0.6667, 0.2213], ["Ga", 0.8333, 0.1667, 0.2213], ["N", 0.1667, 0.6667, 0.235], ["N", 0.3333, 1.0, 0.235], ["N", 0.1667, 0.1667, 0.235], ["N", 0.3333, 0.5, 0.235], ["N", 0.5, 0.8333, 0.235], ["N", 0.5, 0.3333, 0.235], ["N", 0.6667, 0.6667, 0.235], ["N", 0.8333, 1.0, 0.235], ["N", 0.6667, 0.1667, 0.235], ["N", 0.8333, 0.5, 0.235], ["N", 0.0, 0.8333, 0.235], ["N", 1.0, 0.3333, 0.235], ["H", 0.3333, 1.0, 0.2567], ["H", 0.1667, 0.1667, 0.2567], ["H", 0.3333, 0.5, 0.2567], ["H", 0.5, 0.8333, 0.2567], ["H", 0.6667, 0.6667, 0.2567], ["H", 0.6667, 0.1667, 0.2567], ["H", 0.8333, 0.5, 0.2567], ["H", 0.0, 0.8333, 0.2567], ["H", 1.0, 0.3333, 0.2567], ["O", 0.1787, 0.8497, 0.961], ["Y", 0.9921, 0.7971, 0.6646], ["Y", 0.1403, 0.2813, 0.8875], ["Y", 0.1701, 0.6564, 0.8653], ["Y", 0.1593, 0.6121, 0.6703], ["O", 0.353, 0.6754, 0.6998], ["O", 0.5337, 0.2524, 0.692], ["O", 0.6687, 0.3599, 0.855], ["Y", 0.445, 0.1668, 0.8491], ["O", 0.2843, 0.1265, 0.7627], ["O", 0.9991, 0.9737, 0.6385], ["Y", 0.5031, 0.9649, 0.8019], ["O", 0.1552, 0.6643, 0.8165], ["O", 0.0175, 0.0076, 0.9578], ["Y", 0.1254, 0.8466, 0.8042], ["Al", 0.6261, 0.4123, 0.8875], ["Y", 0.843, 0.5539, 0.8361], ["O", 0.8447, 0.4987, 0.6899], ["O", 0.8363, 0.3202, 0.7415], ["Y", 0.9033, 0.5655, 0.9211], ["O", 0.0631, 0.3319, 0.7935], ["O", 0.8174, 0.6475, 0.9565], ["O", 0.7015, 0.331, 0.9096], ["O", 0.5233, 0.251, 0.9702], ["O", 0.5465, 0.1991, 0.8039], ["Y", 0.0842, 0.9736, 0.7333], ["O", 0.9116, 0.8961, 0.6978], ["O", 0.0414, 0.0483, 0.8962], ["O", 0.7224, 0.0814, 0.7925], ["O", 0.3205, 0.2082, 0.6378], ["O", 0.105, 0.7451, 0.9074], ["Y", 0.635, 0.5405, 0.7753], ["O", 0.9667, 0.1923, 0.853], ["Y", 0.8459, 0.9933, 0.7808], ["O", 0.5963, 0.0755, 0.8623], ["O", 0.5528, 0.3309, 0.7536], ["O", 0.4222, 0.4463, 0.6901], ["O", 0.9871, 0.7824, 0.8414], ["Y", 0.3132, 0.8066, 0.9324], ["O", 0.821, 0.5248, 0.7865], ["Y", 0.8571, 0.0184, 0.9325], ["O", 0.4688, 0.5073, 0.96], ["Y", 0.3701, 0.0692, 0.6664], ["Al", 0.644, 0.734, 0.8244], ["Al", 0.7546, 0.7912, 0.7174], ["O", 0.0031, 0.1082, 0.7489], ["O", 0.1782, 0.833, 0.6412], ["O", 0.8446, 0.1744, 0.962], ["O", 0.247, 0.3528, 0.7432], ["Y", 0.5728, 0.8701, 0.8721], ["O", 0.7086, 0.8471, 0.9615], ["O", 0.45, 0.3438, 0.8791], ["Y", 0.9748, 0.9783, 0.85], ["Y", 0.1298, 0.9464, 0.925], ["O", 0.8885, 0.3671, 0.8282], ["O", 0.8201, 0.6514, 0.6391], ["O", 0.9564, 0.2613, 0.9118], ["Y", 0.8563, 0.017, 0.6629], ["O", 0.5076, 0.4991, 0.6357], ["O", 0.3652, 0.7707, 0.8892], ["O", 0.2675, 0.2277, 0.8354], ["O", 0.3738, 0.4611, 0.7971], ["Y", 0.3765, 0.283, 0.7227], ["Y", 0.5064, 0.8428, 0.6658], ["Al", 0.3095, 0.49, 0.9463], ["Y", 0.6264, 0.1499, 0.7179], ["O", 0.6987, 0.8567, 0.9051], ["O", 0.3348, 0.6416, 0.6402], ["O", 0.4172, 0.7747, 0.7705], ["O", 0.0293, 0.0017, 0.8027], ["O", 0.0134, 0.5024, 0.6363], ["O", 0.482, 0.9908, 0.6383], ["Y", 0.8043, 0.2716, 0.8721], ["Y", 0.2924, 0.807, 0.7318], ["O", 0.7268, 0.5836, 0.8992], ["O", 0.0832, 0.3912, 0.6846], ["O", 0.9493, 0.5094, 0.8763], ["O", 0.9, 0.1906, 0.6344], ["O", 0.1287, 0.5601, 0.747], ["Y", 0.4008, 0.4604, 0.8429], ["Y", 0.9346, 0.5813, 0.7345], ["O", 0.4776, 0.0369, 0.7566], ["O", 0.4399, 0.9557, 0.6977], ["O", 0.328, 0.9677, 0.8233], ["O", 0.7043, 0.8912, 0.7398], ["Al", 0.5612, 0.7628, 0.7591], ["O", 0.9761, 0.4736, 0.9573], ["Y", 0.3049, 0.3953, 0.652], ["O", 0.7541, 0.1184, 0.687], ["Al", 0.4606, 0.604, 0.707], ["O", 0.7598, 0.8912, 0.8399], ["O", 0.1501, 0.35, 0.9612], ["O", 0.6851, 0.3335, 0.6378], ["Al", 0.4549, 0.1702, 0.7717], ["O", 0.6641, 0.7637, 0.7876], ["Y", 0.238, 0.5641, 0.7879], ["Y", 0.6527, 0.47, 0.666], ["O", 0.4961, 0.9703, 0.9584], ["O", 0.7975, 0.6837, 0.7383], ["O", 0.2332, 0.0846, 0.7006], ["Y", 0.2002, 0.2349, 0.7885], ["O", 0.6793, 0.8768, 0.6375], ["O", 0.1075, 0.7401, 0.7002], ["O", 0.1184, 0.8166, 0.7564], ["O", 0.6219, 0.7286, 0.691], ["Al", 0.9864, 0.3259, 0.9473], ["Y", 0.7801, 0.3027, 0.7872], ["Y", 0.6516, 0.6686, 0.9339], ["O", 0.3183, 0.6448, 0.9598], ["Al", 0.0305, 0.3371, 0.8301], ["O", 0.5121, 0.6049, 0.7421], ["Y", 0.8581, 0.3268, 0.6629], ["Y", 0.0522, 0.3326, 0.7315], ["O", 0.6442, 0.5757, 0.8261], ["Y", 0.5389, 0.1531, 0.9339], ["O", 0.4831, 0.7078, 0.837], ["O", 0.1857, 0.4539, 0.8495], ["O", 0.2856, 0.4645, 0.9102], ["O", 0.3446, 0.035, 0.9132]]}, "definitions": "The barrier for holes is the channel's valence edge less the insulator's, and that for electrons is the insulator's conduction edge less the channel's. By our own rule, the glass's valence edge passes over one filled level for every 20 anions, which in oxides usually puts it 0.2 to 0.7 eV under the highest, and with nitrogen can put it further. Its conduction edge passes over up to as many empty levels that are spread over fewer than ten atoms.", "run_times": ["r²SCAN and HSE06 on the channel's crystal (4 atoms): 11 s on 16 vCPUs (Intel Xeon).", "melt, quench and vibrations of the glass with PET-MAD, 6 runs (100 atoms): 1,628 to 1,835 s each on 4 vCPUs (AMD EPYC, Intel Xeon).", "r²SCAN relaxation of the glass in the DFT code, 6 runs (100 atoms): 88 to 340 s each on 16 vCPUs (AMD EPYC, Intel Xeon).", "levels of the glass in the DFT code, once with HSE06 and twice with dielectric-dependent PBE0, 6 runs (100 atoms): 212 to 380 s each on 16 vCPUs (AMD EPYC, Intel Xeon).", "melt and quench of the insulator on the channel with PET-MAD, 10 runs (287 atoms): 1,288 to 1,955 s each on 16 vCPUs (AMD EPYC).", "r²SCAN relaxation of the stack in the DFT code, 10 runs (377 atoms): 424 to 1,446 s each on 16 vCPUs (AMD EPYC, Intel Xeon)."]}